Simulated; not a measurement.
{"formula": "W3Ir5", "space_group": "Cmmm", "property": "electric field gradients and quadrupole couplings", "method": {"name": "r²SCAN", "program": "dft", "known_error": "These runs use's own PAW data, which differ from the ground state's."}, "notes": ["The gradients are for atoms at rest. Vzz is the tensor's principal value of largest size. A coupling is the size of eQVzz/h, for the isotope's tabulated quadrupole moment Q (Stone, IAEA, INDC(NDS)-0833, 2021). A site's number counts its element's sites in the structure's order.", "Spin–orbit coupling is left out, which can move the gradients at and beside W and Ir. In our tests it moved some heavy elements' by next to nothing, and Bi's in Bi₂Se₃ by over half.", "We haven't compared a gradient at W1 and W2 with measurement, so the known error doesn't cover it."], "caution": "Some of these results are doubtful; see the notes after them.", "values": {"sites": {"W1": {"Vzz_1e21_V_per_m2": 7.46, "asymmetry": 0.48}, "W2": {"Vzz_1e21_V_per_m2": 3.97, "asymmetry": 0.51}, "Ir1": {"Vzz_1e21_V_per_m2": -2.6, "asymmetry": 0.8, "Vzz_axis": "along a", "isotope": "191Ir", "quadrupole_coupling_size_MHz": 51.4, "highest_NQR_line_MHz": 28.3}, "Ir2": {"Vzz_1e21_V_per_m2": -5.98, "asymmetry": 0.53, "Vzz_axis": "at 15° to its shortest bond (to W)", "isotope": "191Ir", "quadrupole_coupling_size_MHz": 118, "highest_NQR_line_MHz": 61.7}, "Ir3": {"Vzz_1e21_V_per_m2": -2.6, "asymmetry": 0.32, "Vzz_axis": "along b", "isotope": "191Ir", "quadrupole_coupling_size_MHz": 51.2, "highest_NQR_line_MHz": 26.1}}}, "structure": {"cell": {"a": 7.768, "b": 7.794, "c": 3.886}, "sites": [["W", "2a", 0, 0, 0], ["W", "4h", 0.2514, 0, 0.5], ["Ir", "2b", 0.5, 0, 0], ["Ir", "4e", 0.25, 0.25, 0], ["Ir", "4j", 0, 0.247, 0.5]], "relaxed_in": "r²SCAN", "starting_structure": "a calculated one from the Alexandria database"}, "ground_state": {"method": "r²SCAN", "program": "dft", "energy_above_hull_meV_per_atom": 88, "magnetic_order": "none"}, "notes_on_the_results": {"notes": ["By Löwdin's projections in the DFT code, Ir1's d orbitals hold 7.88 electrons, and dxy + dx²−y² − (dxz + dyz)/2 − dz² is +0.01, with z along the axis of Vzz; Ir2's d orbitals hold 7.88 electrons, and dxy + dx²−y² − (dxz + dyz)/2 − dz² is −0.01, with z along the axis of Vzz; Ir3's d orbitals hold 7.88 electrons, and dxy + dx²−y² − (dxz + dyz)/2 − dz² is +0.02, with z along the axis of Vzz. These counts move charge from anions to cations, so they compare only between sites with like neighbours, and to about 0.03 electron. A positive imbalance makes Vzz more positive, but uneven p orbitals, which aren't counted, often outweigh it.", "The gradient at Ir1, Ir2 and Ir3 is less sure than the known error says.", "At W1 and W2, a coarser mesh of k-points may change the gradient by up to a quarter, or by 0.04 × 10²¹ V/m² where it is small."]}, "run_times": {"this_property": ["r²SCAN single point with electric field gradients (8 atoms, 3,328 k-points): 78 s on 4 vCPUs (Intel Xeon).", "r²SCAN single point with electric field gradients on a coarser k-mesh as a check (8 atoms, 1,584 k-points): 48 s on 4 vCPUs (Intel Xeon).", "r²SCAN single point (8 atoms, 800 k-points): 48 s on 4 vCPUs (Intel Xeon).", "Together these used 12 vCPU-minutes."]}}